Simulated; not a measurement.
{"formula": "LaFe2AsN", "space_group": "Cmcm", "property": "magnetic ground state among collinear orders", "method": {"name": "r²SCAN", "program": "dft", "known_error": "On metals of V to Ni other than oxides and halides in our tests, it told rightly whether a magnet has a net moment or is an antiferromagnet in 82 of 96, made strong magnets' net moments 14% too large on average, and gave moments to 13 of 22 that have no magnetic order."}, "notes": ["The moments are spins alone, and a site's is that within a sphere whose radius is about 0.4 of its atom's shortest bond.", "r²SCAN can give a metal moments that are too large, or that the real one lacks, and can choose the wrong order."], "caution": "Some of these results are doubtful; see the notes after them.", "values": {"magnetic_order": "antiferromagnetic", "kind_of_order_is_decided_in_this_method": true, "net_moment_μB_per_formula_unit": 0.0, "site_moments_μB": {"Fe": [2.6, -2.6]}, "list_of_orders": [{"order": "the ground state's order (spins opposed in none of the Fe–Fe pairs at 2.71 Å, all at 2.94 Å and all at 3.92 Å)", "energy_meV_per_magnetic_atom": -73}, {"order": "spins opposed in none of the Fe–Fe pairs at 2.71 Å, all at 2.94 Å and none at 3.92 Å", "energy_meV_per_magnetic_atom": -47}, {"order": "spins opposed in none of the Fe–Fe pairs at 2.71 Å, none at 2.94 Å and all at 3.92 Å", "energy_meV_per_magnetic_atom": -36}, {"order": "parallel spins", "energy_meV_per_magnetic_atom": 0}]}, "structure": {"cell": {"a": 3.733, "b": 11.125, "c": 7.447}, "sites": [["La", "4c", 0, 0.4615, 0.25], ["Fe", "8f", 0, 0.1702, 0.0452], ["As", "4c", 0, 0.7333, 0.25], ["N", "4a", 0, 0, 0]], "relaxed_in": "r²SCAN", "starting_structure": "a calculated one from the Materials Project"}, "ground_state": {"method": "r²SCAN", "program": "dft", "energy_above_hull_meV_per_atom": 3}, "notes_on_the_results": {"notes": ["By their coarse meshes of k-points, the list's energies can be several meV off.", "Spins are parallel out to 2.66 Å, and opposed in all of the Fe–Fe pairs at 3.05 Å and in none at 3.73 Å. The pairs that N bridges at over 140° are Fe–N–Fe at 3.85 Å (180°), all opposed.", "This is the lowest state found from 14 collinear starts. The list's distances and energies, per Fe, are from rougher runs with fewer k-points, on the structure relaxed from parallel spins. With the two compared states relaxed and with the full k-points, this state lies 99 meV per Fe below parallel spins. The list leaves out further states, from +27 up."]}}